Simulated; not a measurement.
{"formula": "W2CrIr9", "space_group": "P4/mmm", "property": "electric field gradients and quadrupole couplings", "method": {"name": "r²SCAN", "program": "our DFT code", "known_error": "In our tests on 74 crystals, none a known magnet or with a U, 83 quadrupole couplings lay typically 10% from the measured ones, but small ones can be far off, and in four salts with nearly degenerate d orbitals Fe's Mössbauer splittings were mostly 1.6 to 3 times too large."}, "notes": ["The gradients are for atoms at rest. Vzz is the tensor's principal value of largest size. A coupling is the size of eQVzz/h, for the isotope's tabulated quadrupole moment Q (Stone, IAEA, INDC(NDS)-0833, 2021). A site's number counts its element's sites in the structure's order. The gradients are calculated with harder PAW data than usual, which can change the gradients at elements other than Ir by about a tenth.", "Spin–orbit coupling is left out, which can move the gradients at and beside W and Ir. In our tests it moved some heavy elements' by next to nothing, and Bi's in Bi₂Se₃ by over half.", "The gradients are those of the magnetic state, whose order, uneven filling of the orbitals or slight distortion can give a site a gradient or an asymmetry that the structure's symmetry forbids. Where it makes a site's atoms differ, the largest is given. An NQR line leaves out the hyperfine field of that order, which would split it.", "The remaining notes are on the crystal's structure and ground state.", "r²SCAN puts the magnetic metals Cr, Fe and Co too low in energy beside many of their compounds, so one that has been made can seem unstable, most of all where that element is among its competing phases.", "r²SCAN can give a metal moments that are too large, or that the real one lacks, and can choose the wrong order."], "caution": "Some of these results are doubtful; see the notes after them.", "values": {"sites": {"W": {"Vzz_1e21_V_per_m2": 0.24, "asymmetry": 0.0}, "Cr": {"Vzz_1e21_V_per_m2": 0.86, "asymmetry": 0.0, "isotope": "53Cr", "quadrupole_coupling_size_MHz": 3.12, "highest_NQR_line_MHz": 1.56}}}, "structure": {"cell": {"a": 3.86, "c": 11.545}, "sites": [["W", "2g", 0, 0, 0.3273], ["Cr", "1a", 0, 0, 0], ["Ir", "1c", 0.5, 0.5, 0], ["Ir", "2e", 0, 0.5, 0.5], ["Ir", "2h", 0.5, 0.5, 0.3341], ["Ir", "4i", 0, 0.5, 0.1687]], "relaxed_in": "r²SCAN", "starting_structure": "a calculated one from the Alexandria database"}, "ground_state": {"method": "r²SCAN", "program": "our DFT code", "energy_above_hull_meV_per_atom": 16, "magnetic_order": "ferromagnetic"}, "notes_on_the_results": {"notes": ["At Ir2, a coarser mesh of k-points changes the gradient by 17%.", "At Ir3, a coarser mesh of k-points changes the gradient by 13%.", "At Ir4, a coarser mesh of k-points changes the gradient by 12%.", "By Löwdin's projections, Ir1's d orbitals hold 7.92 electrons, and dxy + dx²−y² − (dxz + dyz)/2 − dz² is +0.06, with z along the axis of Vzz; Ir2's d orbitals hold 7.89 electrons, and dxy + dx²−y² − (dxz + dyz)/2 − dz² is +0.02, with z along the axis of Vzz; Ir4's d orbitals hold 7.87 electrons, and dxy + dx²−y² − (dxz + dyz)/2 − dz² is +0.02, with z along the axis of Vzz. These counts move charge from anions to cations, so they compare only between sites with like neighbours, and to about 0.03 electron. A positive imbalance makes Vzz more positive, but uneven p orbitals, which aren't counted, often outweigh it.", "The gradient at Ir1, Ir2, Ir3 and Ir4 is less sure than the known error says. In our repeats of gradients over 0.3 × 10²¹ V/m² that passed our other checks, our DFT code's and VASP's sizes differed by over a quarter at 17 of 48 sites of Ni and 12 of 44 of Ir, against 4% of all others.", "At W and Cr, a coarser mesh of k-points may change the gradient by up to a quarter, or by 0.04 × 10²¹ V/m² where it is small."]}, "run_times": {"this_property": ["Our DFT code, r²SCAN single point with electric field gradients, 2 runs (12 atoms, spin-polarised, 800 eV cutoff): 57 s (486 k-points) and 1.7 min (1,152 k-points) on 16 vCPUs (AMD EPYC).", "Our DFT code, r²SCAN single point (12 atoms, 648 k-points, spin-polarised): 19 s on 16 vCPUs (AMD EPYC).", "Together these used 48 vCPU-minutes."]}}